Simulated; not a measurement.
{"material": "amorphous SiO₂/largely crystalline HfO₂ with an oxide layer of 50% Ce and 50% Sc", "family": "dipole layers between amorphous silica and largely crystalline hafnia", "design": {"dopant": "Sc", "codopant": "Ce", "share": 50}, "added_cations_1e14_per_cm2": {"Ce": 3.63, "Sc": 3.63}, "method": "Learned potentials made this structure. NEP89 quenched the two films, and PET-MAD relaxed them, and then, with every mass set to 25 u, melted the middle of the stack at 5000 K, held it at 3200 K for 4.5 ps, cooled it to 1400 K in 9 ps and then to 100 K, and relaxed it. r²SCAN at 500 eV (PAW, Γ point, dipole correction) then relaxed it for up to 12 steps, towards 0.12 eV/Å. Atoms tagged 0 stayed where the potentials put them, and those tagged 2 moved as one body. The undoped stacks' and crystalline oxides' values were calculated beforehand in the DFT code, with the same PAW files. A threshold shift is the vacuum step of a blank, which is the same stack with a layer of HfO₂, less this stack's.", "check_against_measurements": "This method missed its check: for six elements, differences between mean shifts were 0.32 V off, where 0.25 was allowed and predicting no change gives 0.44. That supports a large change's direction, and not its size. The other quantities are unchecked. No measured shift was compared for Ce. Measured with Sc alone, in other stacks: −0.05 V for a whole film of its oxide, with fixed charge taken out (Adachi et al., ECS Transactions 11(4), 157, 2007).", "limits": "There is no silicon channel, gate metal or fixed charge, and the layer was put at the interface by hand. The potentials have no explicit long-range electrostatics. PET-MAD's energies favour large dipoles more than r²SCAN's do, so it probably exaggerates differences between layers. The slab's free faces can set its gap. The melt's height is fixed by an assumed volume for each oxide, which the added thickness mostly repeats.", "note": "This is one small glass. Its step scatters from glass to glass by 0.6 to 1.2 V, depending on the layer, so only the mean of many is a prediction. A state's shares are as the DFT code divides it among the atoms, and another division would give other shares.", "zero_of_the_shifts": "The blank only adds HfO₂ to HfO₂, which should shift nothing, yet its vacuum step lies 0.26 ± 0.05 V from that of the stack with no layer, for an unknown cause. So the zero of these shifts is unsure by about that much, and those from the blank were mostly more negative than the measured ones.", "threshold_shift_of_all_cells_V": {"mean": -0.417, "standard_error": 0.062, "cells": 126, "mean_from_the_stack_with_no_layer": -0.152}, "r2SCAN": {"vacuum_step_hafnia_less_silica_eV": -1.956, "slab_gap_eV": 1.088, "highest_filled_state_shares": {"O": 0.94, "Si": 0.03, "Hf": 0.0, "Sc": 0.03, "Ce": 0.0}, "lowest_empty_state_shares": {"O": 0.04, "Si": 0.0, "Hf": 0.0, "Sc": 0.0, "Ce": 0.95}, "threshold_shift_V": 0.33, "largest_force_left_eV_per_angstrom": 0.116, "dopants": {"Ce": {"effective_coordination_number": 5.63, "oxygen_bond_angstrom": 2.275, "share_of_its_oxygens_on_Si": 0.52, "share_of_its_oxygens_on_Hf": 0.48}, "Sc": {"effective_coordination_number": 4.43, "oxygen_bond_angstrom": 2.033, "share_of_its_oxygens_on_Si": 0.72, "share_of_its_oxygens_on_Hf": 0.39}}, "Si_O_Si_bridges": 38, "oxygens_on_one_Si": 20, "O_O_bonds": 0}, "structure_from_the_learned_potentials": {"cell_angstrom": [10.5, 10.5, 29.0], "elements": "O O O Si O Si Si Si O O O O O O Si O Si Si O O O O O O Si O Si O O Si Si Si O Si O O O Si Si O O O O O O O O Si O O O Si O Si O O O O O O Si O Si O Si O Si O Si O Si O O O O O O O Hf O O O O O O Hf Hf Hf O Hf O Hf O O Hf O O O O O O O O O O Hf O O Hf O O O O Hf O Hf Hf O O O O Hf O Hf O O Hf O O O Hf Hf O O Hf Hf Hf Hf O Hf Hf O O Hf O O Sc O Sc O Sc Ce Ce Ce O O Sc O O O O O O O O Ce", "tags": "1010001111111110011110001100010101011111001110111010111000000010011100001121121121221222111112221212112112221122111122222121122111112122222122211111111111111111111111", "positions_angstrom": [[5.413, 8.041, 11.761], [4.009, 0.845, 5.822], [2.485, 0.651, 15.568], [4.506, 9.771, 5.937], [3.148, 3.468, 6.29], [2.521, 4.906, 6.886], [3.433, 5.06, 9.895], [8.458, 3.026, 9.13], [6.014, 0.053, 12.381], [8.494, 4.93, 12.09], [9.716, 3.135, 13.325], [7.716, 0.649, 16.968], [2.258, 4.803, 11.054], [8.146, 7.6, 12.546], [4.049, 3.579, 14.622], [4.399, 2.02, 8.182], [7.486, 9.611, 6.129], [5.239, 2.62, 9.461], [3.633, 4.507, 13.35], [3.53, 9.952, 11.39], [0.77, 9.143, 13.298], [7.993, 0.663, 5.988], [10.472, 0.589, 6.372], [8.596, 8.468, 5.714], [4.987, 0.037, 11.075], [6.62, 6.005, 10.886], [9.773, 7.464, 6.27], [3.448, 8.718, 5.226], [9.188, 4.302, 8.4], [4.046, 0.67, 15.062], [3.411, 1.947, 6.885], [7.47, 6.152, 12.277], [0.634, 7.739, 5.381], [10.117, 4.401, 14.282], [2.069, 1.305, 7.543], [0.108, 7.551, 16.243], [2.602, 6.88, 12.851], [7.442, 9.58, 16.808], [8.68, 3.333, 12.061], [6.819, 2.98, 9.18], [2.666, 6.396, 6.178], [0.243, 10.16, 8.768], [8.7, 9.164, 17.847], [4.579, 3.961, 10.055], [3.339, 2.434, 18.092], [9.349, 5.873, 6.198], [5.78, 9.851, 9.833], [2.38, 5.305, 12.638], [0.754, 8.258, 10.491], [8.902, 1.745, 8.266], [4.996, 1.596, 10.665], [9.834, 4.478, 6.911], [3.94, 6.491, 10.427], [7.28, 0.967, 12.956], [9.173, 2.928, 10.582], [1.863, 9.152, 7.066], [10.144, 7.732, 7.847], [6.03, 9.548, 5.356], [9.42, 3.087, 6.106], [0.948, 4.583, 7.06], [9.185, 1.55, 6.666], [3.348, 5.159, 8.244], [5.46, 7.044, 10.472], [7.209, 9.273, 7.692], [2.166, 7.961, 5.952], [1.026, 5.016, 13.61], [10.232, 8.673, 9.236], [6.481, 6.084, 13.596], [1.078, 0.036, 7.428], [4.611, 9.432, 7.535], [5.838, 8.989, 8.49], [5.655, 7.423, 8.878], [5.935, 2.519, 18.192], [5.419, 3.918, 15.466], [1.672, 4.162, 23.721], [8.304, 0.449, 19.806], [8.433, 7.621, 19.826], [4.111, 0.652, 23.771], [9.794, 0.581, 18.292], [7.485, 8.801, 15.425], [1.707, 2.415, 21.765], [3.036, 0.667, 19.867], [1.671, 0.662, 23.718], [6.924, 7.656, 23.722], [0.012, 0.66, 16.301], [5.548, 4.156, 22.248], [0.3, 4.158, 22.246], [8.217, 5.905, 23.346], [2.77, 7.742, 16.255], [7.306, 2.355, 19.697], [4.965, 0.926, 16.382], [1.93, 5.809, 19.661], [6.184, 9.155, 17.837], [4.114, 4.154, 23.772], [5.548, 0.654, 22.249], [9.361, 0.657, 23.774], [0.728, 9.345, 18.166], [1.709, 9.406, 21.764], [4.321, 9.726, 14.417], [9.364, 4.156, 23.772], [0.694, 2.588, 18.028], [0.605, 7.558, 20.056], [9.68, 2.409, 21.956], [7.948, 3.852, 16.569], [5.375, 7.19, 15.865], [8.215, 9.404, 23.347], [9.685, 9.41, 21.958], [4.432, 2.404, 21.958], [7.203, 9.237, 19.711], [5.801, 4.186, 20.133], [6.958, 5.907, 21.763], [9.683, 5.907, 21.952], [3.1, 7.509, 19.495], [4.524, 0.762, 18.423], [5.861, 7.67, 20.124], [9.487, 4.169, 17.938], [8.214, 2.406, 23.349], [4.433, 9.403, 21.956], [6.96, 9.401, 21.765], [6.923, 4.158, 23.719], [1.673, 7.655, 23.715], [4.351, 7.573, 17.618], [1.709, 5.903, 21.76], [9.96, 7.557, 18.311], [5.783, 5.834, 18.076], [4.434, 5.904, 21.956], [0.297, 0.66, 22.248], [5.8, 0.607, 20.031], [3.25, 5.647, 17.774], [8.846, 2.342, 18.41], [2.125, 9.317, 19.613], [1.876, 2.443, 19.679], [9.365, 7.655, 23.768], [0.584, 5.727, 18.067], [0.3, 7.656, 22.244], [5.552, 7.654, 22.249], [2.964, 5.904, 23.344], [2.963, 2.406, 23.347], [4.113, 7.654, 23.772], [7.145, 5.984, 19.615], [2.965, 9.403, 23.346], [6.957, 2.405, 21.766], [6.92, 0.655, 23.719], [4.568, 4.133, 18.497], [9.0, 5.494, 14.641], [8.871, 8.82, 10.06], [9.43, 8.982, 11.953], [0.5, 0.757, 20.013], [2.179, 8.573, 11.872], [8.593, 0.095, 12.665], [1.422, 2.285, 16.239], [1.761, 5.942, 16.028], [5.928, 8.407, 13.806], [0.986, 9.39, 15.468], [8.507, 6.102, 17.798], [8.283, 4.288, 19.646], [6.714, 2.211, 16.123], [3.148, 4.176, 19.927], [4.14, 2.018, 14.138], [0.593, 4.141, 20.139], [3.624, 9.482, 18.095], [6.96, 1.215, 14.495], [2.786, 3.758, 15.656], [7.346, 2.464, 12.297], [0.14, 3.913, 15.791], [7.075, 5.709, 15.788]]}, "structure_after_r2SCAN": {"cell_angstrom": [10.5, 10.5, 29.0], "elements": "O O O Si O Si Si Si O O O O O O Si O Si Si O O O O O O Si O Si O O Si Si Si O Si O O O Si Si O O O O O O O O Si O O O Si O Si O O O O O O Si O Si O Si O Si O Si O Si O O O O O O O Hf O O O O O O Hf Hf Hf O Hf O Hf O O Hf O O O O O O O O O O Hf O O Hf O O O O Hf O Hf Hf O O O O Hf O Hf O O Hf O O O Hf Hf O O Hf Hf Hf Hf O Hf Hf O O Hf O O Sc O Sc O Sc Ce Ce Ce O O Sc O O O O O O O O Ce", "tags": "1010001111111110011110001100010101011111001110111010111000000010011100001121121121221222111112221212112112221122111122222121122111112122222122211111111111111111111111", "positions_angstrom": [[5.357, 7.929, 11.701], [4.009, 0.845, 5.822], [2.479, 0.381, 15.421], [4.506, 9.771, 5.937], [3.148, 3.468, 6.29], [2.521, 4.906, 6.886], [3.414, 4.996, 9.865], [8.457, 3.017, 9.109], [5.981, -0.098, 12.335], [8.434, 4.739, 11.984], [9.679, 2.927, 13.233], [7.748, 0.285, 16.83], [2.222, 4.688, 10.983], [8.119, 7.41, 12.453], [4.014, 3.235, 14.477], [4.399, 2.02, 8.182], [7.486, 9.611, 6.129], [5.243, 2.593, 9.461], [3.594, 4.268, 13.278], [3.506, 9.875, 11.27], [0.848, 8.908, 13.181], [7.993, 0.663, 5.988], [10.472, 0.589, 6.372], [8.596, 8.468, 5.714], [4.962, -0.003, 11.032], [6.583, 5.894, 10.778], [9.773, 7.464, 6.27], [3.448, 8.718, 5.226], [9.188, 4.302, 8.4], [4.01, 0.351, 14.853], [3.411, 1.947, 6.885], [7.437, 5.978, 12.166], [0.634, 7.739, 5.381], [10.077, 4.207, 14.152], [2.069, 1.305, 7.543], [0.219, 7.116, 15.997], [2.589, 6.673, 12.862], [7.497, 9.226, 16.595], [8.648, 3.147, 11.972], [6.82, 2.978, 9.188], [2.666, 6.396, 6.178], [0.243, 10.16, 8.768], [8.763, 8.754, 17.582], [4.583, 3.939, 10.056], [3.471, 2.035, 17.922], [9.349, 5.873, 6.198], [5.814, 9.848, 9.822], [2.366, 5.114, 12.57], [0.823, 8.177, 10.414], [8.902, 1.745, 8.266], [4.978, 1.567, 10.666], [9.834, 4.478, 6.911], [3.886, 6.444, 10.401], [7.316, 0.747, 12.81], [9.222, 2.815, 10.522], [1.863, 9.152, 7.066], [10.144, 7.732, 7.847], [6.03, 9.548, 5.356], [9.42, 3.087, 6.106], [0.948, 4.583, 7.06], [9.185, 1.55, 6.666], [3.348, 5.159, 8.244], [5.43, 6.953, 10.412], [7.209, 9.273, 7.692], [2.166, 7.961, 5.952], [0.995, 4.787, 13.495], [10.269, 8.655, 9.209], [6.428, 5.868, 13.462], [1.078, 0.036, 7.428], [4.611, 9.432, 7.535], [5.838, 8.989, 8.49], [5.655, 7.423, 8.878], [6.015, 2.107, 17.971], [5.358, 3.574, 15.361], [1.72, 3.732, 23.452], [8.394, 0.028, 19.568], [8.489, 7.229, 19.59], [4.158, 0.222, 23.502], [9.846, 0.171, 18.034], [7.546, 8.492, 15.195], [1.755, 1.985, 21.495], [3.114, 0.257, 19.64], [1.718, 0.231, 23.448], [6.971, 7.226, 23.453], [-0.015, 0.224, 16.02], [5.596, 3.726, 21.979], [0.348, 3.728, 21.976], [8.264, 5.475, 23.076], [2.836, 7.36, 16.097], [7.391, 1.93, 19.449], [5.007, 0.508, 16.126], [2.001, 5.404, 19.42], [6.243, 8.767, 17.602], [4.161, 3.724, 23.503], [5.596, 0.224, 21.98], [9.409, 0.227, 23.504], [0.791, 8.944, 17.882], [1.757, 8.976, 21.494], [4.122, 9.4, 14.167], [9.412, 3.726, 23.502], [0.798, 2.151, 17.726], [0.649, 7.157, 19.797], [9.727, 1.979, 21.686], [7.971, 3.499, 16.37], [5.413, 6.914, 15.699], [8.262, 8.974, 23.078], [9.732, 8.98, 21.689], [4.479, 1.974, 21.689], [7.268, 8.839, 19.468], [5.85, 3.778, 19.879], [7.006, 5.477, 21.493], [9.73, 5.477, 21.683], [3.136, 7.116, 19.28], [4.594, 0.355, 18.19], [5.891, 7.258, 19.822], [9.573, 3.789, 17.76], [8.261, 1.976, 23.079], [4.481, 8.973, 21.686], [7.007, 8.971, 21.496], [6.971, 3.728, 23.449], [1.72, 7.225, 23.446], [4.446, 7.196, 17.486], [1.757, 5.473, 21.49], [10.024, 7.157, 18.063], [5.872, 5.428, 17.822], [4.481, 5.474, 21.686], [0.345, 0.23, 21.979], [5.88, 0.179, 19.781], [3.338, 5.252, 17.558], [8.953, 1.953, 18.191], [2.166, 8.942, 19.364], [1.955, 2.026, 19.402], [9.412, 7.224, 23.499], [0.668, 5.341, 17.831], [0.348, 7.226, 21.974], [5.599, 7.224, 21.979], [3.012, 5.474, 23.075], [3.011, 1.976, 23.078], [4.161, 7.224, 23.503], [7.219, 5.58, 19.368], [3.012, 8.973, 23.077], [7.004, 1.975, 21.496], [6.968, 0.225, 23.449], [4.628, 3.718, 18.265], [8.967, 5.297, 14.488], [8.911, 8.723, 10.04], [9.484, 8.774, 11.899], [0.586, 0.314, 19.738], [2.296, 8.381, 11.749], [8.637, -0.075, 12.467], [1.211, 1.896, 15.849], [1.859, 5.556, 15.85], [5.895, 8.166, 13.726], [1.156, 8.985, 15.291], [8.582, 5.708, 17.592], [8.325, 3.876, 19.422], [6.756, 1.868, 15.972], [3.192, 3.774, 19.694], [4.142, 1.7, 13.928], [0.616, 3.711, 19.834], [3.673, 9.085, 17.872], [7.087, 0.928, 14.366], [2.718, 3.331, 15.475], [7.324, 2.265, 12.19], [0.091, 3.681, 15.639], [7.06, 5.348, 15.625]]}, "run_times": ["melt and quench of 2 cells with the learned potential PET-MAD, 64 runs (166 atoms): 2,159 to 4,455 s each on 4 vCPUs (AMD EPYC, Intel Xeon).", "r²SCAN relaxation, 127 runs (166 atoms): 387 to 5,953 s each on 16 vCPUs (AMD EPYC, Intel Xeon).", "HSE06 single point, 4 runs (166 atoms): 468 to 1,099 s each on 16 vCPUs (AMD EPYC, Intel Xeon)."]}